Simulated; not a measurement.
{"formula": "LaRhAl2", "space_group": "Cmcm", "property": "relaxed structure and formation energy", "method": {"name": "r²SCAN", "program": "dft", "known_error": "On alloys and other crystals with few anions or none in our tests, it missed measured formation enthalpies by 0.05 eV per atom and volumes by 1.5% on average. Its competing phases and elements may have used one too. Put on one zero, their energies agreed within 0.13 meV per atom in nine of ten, but about one magnetic run in fifty ended in another state."}, "notes": ["A learned potential took the relaxation's first steps, and DFT finished it. No distortion of lower symmetry was looked for, except any that an order of spins or orbitals brings, so the crystal may be unstable against one.", "The hull is built from a list of measured and predicted phases of these elements, in the same method. Most of those were relaxed by a learned potential and then loosely by DFT, which in a few left the potential's cell as it was.", "In our tests the cohesive energies of 22 transition metals missed by 0.4 eV per atom on average, and a compound carries its elements' errors in proportion.", "The states at the Fermi level are averaged over about 0.1 eV.", "The formation energy is relative to double hcp La, fcc Rh and fcc Al.", "Our list of phases has no other structure of this formula, so none was compared."], "structure": {"cell": {"a": 4.276, "b": 10.609, "c": 7.291}, "sites": [["La", "4c", 0, 0.0529, 0.25], ["Rh", "4c", 0, 0.7894, 0.25], ["Al", "8f", 0, 0.3282, 0.0576]], "relaxed_in": "r²SCAN", "before_relaxation": {"source": "a calculated one from the Alexandria database", "space_group": "Cmcm", "cell": {"a": 4.299, "b": 10.386, "c": 7.368}, "sites": [["La", "4c", 0, 0.0576, 0.25], ["Rh", "4c", 0, 0.7895, 0.25], ["Al", "8f", 0, 0.335, 0.0564]]}}, "values": {"formation_energy_eV_per_atom": -0.837, "energy_above_hull_meV_per_atom": 0, "cohesive_energy_eV_per_atom": 4.98, "band_gap_eV": 0.0, "states_at_fermi_level_per_eV_per_atom": 0.52, "unenhanced_sommerfeld_coefficient_mJ_per_K2_per_mol_of_atoms": 1.23, "density_g_per_cm3": 5.94, "volume_Å3_per_atom": 20.67, "magnetic_order": "none", "dimensions_of_bonding": 3, "is_polar": false, "nearest_neighbours_Å": {"Rh–Al": 2.57, "La–Rh": 2.8}, "neighbours": {"La": "3 Rh (1 at 2.80 and 2 at 3.30 Å), 10 Al (2 at 3.24, 4 at 3.35 and 4 at 3.50 Å) and 2 La at 3.81 Å", "Rh": "6 Al (2 at 2.57 and 4 at 2.59 Å) and 3 La (1 at 2.80 and 2 at 3.30 Å)", "Al": "3 Rh (1 at 2.57 and 2 at 2.59 Å), 3 Al (1 at 2.81 and 2 at 2.83 Å) and 5 La (1 at 3.24, 2 at 3.35 and 2 at 3.50 Å)"}, "lowest_mixture_of_other_formulas": [{"formula": "La3Rh3Al4", "space_group": "Pnma", "share_of_atoms": 0.595, "formation_energy_eV_per_atom": -0.857, "structure_is_from": "OQMD"}, {"formula": "La2Rh3Al9", "space_group": "Cmcm", "share_of_atoms": 0.333, "formation_energy_eV_per_atom": -0.833, "structure_is_from": "the Materials Project"}, {"formula": "LaAl2", "space_group": "Fd-3m", "share_of_atoms": 0.071, "formation_energy_eV_per_atom": -0.541, "structure_is_from": "the Materials Project"}], "energy_above_that_mixture_meV_per_atom": -11}, "notes_on_the_results": {"notes": ["The relaxed crystal is itself among the listed phases, one built by analogy with a form of LaRhIn₂.", "No lower state came from starting with parallel or opposed spins."]}, "run_times": {"relaxation_and_ground_state": ["The learned potential PET-MAD, first guess at the structure, which DFT may not use (8 atoms): 11 s on 4 vCPUs (Intel Xeon).", "r²SCAN single point, 9 runs (8 atoms): from 7 s (300 k-points, light settings) to 27 s (240 k-points, spin-polarised, light settings) on 4 vCPUs (AMD EPYC), summing to 2.5 min.", "r²SCAN single point, 4 runs (16 atoms, spin-polarised, light settings): from 10 s to 25 s (both of those: 120 k-points) on 16 vCPUs (AMD EPYC), summing to 61 s.", "r²SCAN relaxation, 2 runs (8 atoms): 13 s (240 k-points, 8 steps) and 13 s (540 k-points, 5 steps) on 16 vCPUs (AMD EPYC).", "r²SCAN single point with band energies (8 atoms, 300 k-points, bands at 244 k-points): 9 s on 16 vCPUs (AMD EPYC).", "Together these used 36 vCPU-minutes."]}}